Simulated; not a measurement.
{"formula": "Y4MgV3O12", "space_group": "P-1", "property": "refractive index and optical absorption", "method": {"name": "r²SCAN+U by independent particles, moved to HSE06's gap, without excitons, local fields, phonons or spin–orbit coupling", "program": "dft", "known_error": "We have no test on magnets, and in our tests on 54 other crystals with direct gaps over 1.2 eV, it missed the refractive index measured below the gap by 3% on average."}, "notes": ["HSE06 can hold up moments and open a false gap in a compound that is really a metal, as many with one d electron or a mixed valence are.", "The onsets share the error of HSE06's gap. In our tests on seven magnetic oxides of Ti or V, HSE06's gap was 0.9 to 2.2 eV wider than the measured one.", "The remaining notes are on the crystal's structure and ground state.", "In our tests on oxides, the gap in r²SCAN with a U missed measured ones by 0.5 eV on average, and was about as often too wide as too narrow.", "r²SCAN+U can choose the wrong magnetic order, or give one to a crystal that really has none."], "caution": "Some of these results are doubtful; see the notes after them.", "values": {"refractive_index_at_long_wavelengths": 2.15, "electronic_permittivity": 4.63, "refractive_index_at_589_nm": 2.5, "refractive_index_at_589_nm_by_polarisation": {"at 43° from a": 2.18, "at 45° from b": 2.42, "nearly perpendicular to the ab plane": 2.88}, "birefringence_at_long_wavelengths": 0.129, "birefringence_at_589_nm": 0.7, "abbe_number": null, "onset_of_direct_absorption_at_1_per_μm_eV": 2.09, "onset_above_band_gap_eV": 0.09, "onset_of_direct_absorption_at_10_per_μm_eV": 2.86, "direct_absorption_at_589_nm_per_μm": 3.5, "efficiency_of_an_ideal_solar_cell_0.5_μm_thick_by_direct_absorption_percent": 15.9}, "structure": {"cell": {"a": 5.261, "b": 5.584, "c": 7.62, "alpha": 90.12, "beta": 89.83, "gamma": 91.22}, "sites": [["Y", "2i", 0.0254, 0.5736, 0.7508], ["Y", "2i", 0.4916, 0.0635, 0.7498], ["Mg", "1a", 0, 0, 0], ["V", "1b", 0, 0, 0.5], ["V", "1e", 0.5, 0.5, 0], ["V", "1h", 0.5, 0.5, 0.5], ["O", "2i", 0.1065, 0.0422, 0.2535], ["O", "2i", 0.1916, 0.3038, 0.558], ["O", "2i", 0.2088, 0.3161, 0.9464], ["O", "2i", 0.3145, 0.7988, 0.556], ["O", "2i", 0.3158, 0.7968, 0.943], ["O", "2i", 0.3841, 0.5414, 0.2451]], "relaxed_in": "r²SCAN+U (U = 1 eV on V)", "starting_structure": "a guess, made by putting other elements into another crystal's structure, and relaxing or resizing it with learned potentials"}, "ground_state": {"method": "r²SCAN+U", "program": "dft", "energy_above_hull_meV_per_atom": 1, "magnetic_order": "antiferromagnetic"}, "notes_on_the_results": {"notes": ["Every transition is moved up by 1.31 eV, which makes the least direct gap 2.09 eV, as in HSE06. The band gap in HSE06 is 2.00 eV, and without phonons nothing is absorbed between the two.", "The transition across r²SCAN+U's least direct gap is weak: its Kane energy 2|p|²/m is 0.01 eV, as a mean over polarisations. No transition at that point up to 3.0 eV higher has a mean Kane energy of 1 eV.", "Some polarisation reaches 1 per μm at 2.09 eV, and at 2.34 eV all of them do, a spread of 0.25 eV. The first polarisation lies nearly perpendicular to the ab plane and the last at 41° from b, 87° apart.", "Up to 9 eV, the mean ε₂, smoothed, has peaks of 1.1 at 2.3 eV, 1.8 at 3.0 eV and 2.4 at 5.7 eV.", "Light of 589 nm lies above the direct gap, so the index there is the real part of a complex one, which we haven't tested and which can change fast with the wavelength. The mean index doesn't rise from 656 nm to 486, where it is 2.29 and 2.05, so it has no Abbe number.", "Sunlight (AM1.5G) offers 14.6 mA/cm² above the band gap of 2.00 eV, of which a film 500 nm thick on a mirror, with no reflection at its front, absorbs 10.2 by direct transitions. With only the radiative loss of a perfect absorber with that gap, a film's efficiency would be 15.9%. That is as uncertain as the absorption near the edge.", "The shift exceeds the gap that it corrects, so the strength of the absorption near the edge is uncertain. Where that absorption is strong, the index is uncertain too, even at long wavelengths. In a magnet one shift for all transitions is crude, and those within an ion's own shell, which colour many such crystals, are missing."]}, "run_times": {"this_property": ["HSE06 single point (40 atoms, 16 k-points, spin-polarised): 1.8 min on 16 vCPUs (AMD EPYC).", "r²SCAN+U single point with independent-particle optics, 2 runs (40 atoms, 90 k-points, spin-polarised): 2.3 min (1 k-point for the optics, 119 empty bands) and 1.7 h (174 empty bands) on 16 vCPUs (AMD EPYC).", "Together these used 28 vCPU-hours."]}}